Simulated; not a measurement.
{"material": "monolayer WSSe (Se side down) on PdBi₂", "family": "contacts to monolayer semiconductors", "design": {"channel": "Se-down-WSSe", "contact": "PdBi2", "face": null}, "system": "monolayer WSSe (Se side down) on PdBi₂", "channel": "WSSe (Se side down)", "contact": "PdBi₂", "contact_structure": "β", "contact_face": "(001)", "method": "One unstrained sheet on a slab of the contact, relaxed in r²SCAN+rVV10 by our DFT code, with 0.1 eV of Gaussian smearing, from a structure that the learned potential PET-MAD had chosen and relaxed. The free sheet's HSE06 band edges, with spin–orbit shifts from r²SCAN in VASP, are placed by the electrostatic potential at the sheet's innermost atoms. The values are the cells' weighted mean.", "check_against_measurements": {"summary": "Against published spectra of 18 monolayers on clean conductors (such as those of Bruix et al.), hole barriers were 0.20 eV off (root mean square, and 0.64 at worst), and the change from one channel to another 0.13 eV off, while three monolayer transistors' electron barriers (Xing et al. and Liu et al.) were 0.16 to 0.63 eV under the calculated ones. The change from one contact to another is much less sure: in those spectra it was 0.23 eV off, no better than predicting no change (0.20), and in devices, mostly of thicker flakes that were calculated as one sheet, it was 0.34 eV off against 0.42, a gain that rests on one laboratory's series, with only 5 of 14 large calculated changes measured at half their size or more. One more measured contact gave no result, as its relaxation didn't settle. A later comparison, with one spectrum each of MoSSe, WSSe, PtTe₂, phosphorene, arsenene and PbI₂ (such as that of Sakano et al.), was worse: their hole barriers were 0.38 eV off (0.73 for phosphorene), and a change of channel 0.41 eV, against 0.73 for predicting none. Beyond those, only the dichalcogenides of Mo and W, PtSe₂, InSe and GaSe were compared. The other properties, the metallic compounds and most of the other contacts weren't.", "properties": {"electron barrier": {"bar": "missed, with an error of 0.23 eV in a change of contact in spectra, against 0.20 for predicting no change, though it met the bar in devices and, over all the spectra, for a change of channel", "least_change_taken_as_resolved": "0.45 eV"}, "hole barrier": {"bar": "missed, with an error of 0.23 eV in a change of contact in spectra, against 0.20 for predicting no change, though it met the bar in devices and, over all the spectra, for a change of channel", "least_change_taken_as_resolved": "0.45 eV"}}, "failed": {"a barrier's change between two contacts, against spectra": "an error in a change of 0.23 eV, against a bar of 0.40 and 0.20 for predicting no change, though it beat that against devices"}}, "limits": "This is an ideal, clean and static contact to an undoped sheet, unlike a metal that is evaporated straight onto one. The free sheet's edges are moved rigidly, which leaves out the contact's screening of the gap and the mixing of their states. Barriers read from transistors can be far lower. Only pure Fe, Co and Ni have spin, and no charge density wave is looked for, though a contact's free top layer can relax into one. The sheet can shift one thin slab's work function by up to about 0.3 eV.", "notes": ["its edges are moved with the potential at its middle, so once carriers enter a band that lies on one side, the barriers can be off by about 0.3 eV"], "definitions": "The electron barrier is the sheet's conduction edge less the Fermi level, and the hole barrier the Fermi level less its valence edge. The spacing is between the two facing planes of atoms. The work of separation parts the two without letting either relax.", "free_sheet": {"structure": "Janus 2H", "lattice_A": [3.233, 3.233], "ionisation_energy_eV": 5.216, "electron_affinity_eV": 3.286}, "values": {"electron_barrier_eV": 0.658, "hole_barrier_eV": 1.272, "work_function_of_slab_underside_eV": 3.813, "vacuum_level_change_on_adding_sheet_eV": 0.861, "rigid_work_of_separation_J_per_m2": 0.331, "spacing_between_outer_planes_A": 3.619}, "cells": [{"contact_thickness": "2 layers", "contact_strains": [0.0188, -0.0197], "area_A2": 135.78, "weight": 1, "values": {"electron_barrier_eV": 0.658, "hole_barrier_eV": 1.272, "work_function_of_slab_underside_eV": 3.813, "vacuum_level_change_on_adding_sheet_eV": 0.861, "rigid_work_of_separation_J_per_m2": 0.331, "spacing_between_outer_planes_A": 3.619}, "largest_force_eV_per_A": 0.023, "structure_from_learned_potential": {"cell_A": [[-9.699, 0.0, 0.0], [4.849, -13.999, 0.0], [0.0, 0.0, 30.985]], "symbols": ["W", "S", "Se", "W", "S", "Se", "W", "S", "Se", "W", "S", "Se", "W", "S", "Se", "W", "S", "Se", "W", "S", "Se", "W", "S", "Se", "W", "S", "Se", "W", "S", "Se", "W", "S", "Se", "W", "S", "Se", "W", "S", "Se", "W", "S", "Se", "W", "S", "Se", "Bi", "Bi", "Bi", "Bi", "Bi", "Bi", "Bi", "Bi", "Bi", "Bi", "Bi", "Bi", "Pd", "Pd", "Pd", "Pd", "Pd", "Pd", "Pd", "Pd", "Pd", "Pd", "Pd", "Pd", "Bi", "Bi", "Bi", "Bi", "Bi", "Bi", "Bi", "Bi", "Bi", "Bi", "Bi", "Bi", "Bi", "Bi", "Bi", "Bi", "Bi", "Bi", "Bi", "Bi", "Bi", "Bi", "Bi", "Bi", "Pd", "Pd", "Pd", "Pd", "Pd", "Pd", "Pd", "Pd", "Pd", "Pd", "Pd", "Pd", "Bi", "Bi", "Bi", "Bi", "Bi", "Bi", "Bi", "Bi", "Bi", "Bi", "Bi", "Bi"], "positions_A": [[-11.384, -11.665, 22.45], [-11.382, -9.8, 23.98], [-11.385, -9.799, 20.753], [-13.0, -8.868, 22.452], [-12.997, -7.001, 23.981], [-13.005, -7.002, 20.756], [-14.616, -6.068, 22.456], [-14.616, -4.201, 23.985], [-14.615, -4.198, 20.76], [-16.234, -3.267, 22.454], [-16.234, -1.4, 23.984], [-16.229, -1.398, 20.76], [-8.151, -11.666, 22.451], [-8.152, -9.8, 23.98], [-8.145, -9.8, 20.754], [-9.767, -8.866, 22.446], [-9.767, -7.001, 23.976], [-9.764, -7.0, 20.75], [-11.383, -6.068, 22.447], [-11.382, -4.203, 23.979], [-11.386, -4.202, 20.752], [-12.999, -3.267, 22.453], [-12.999, -1.401, 23.983], [-13.001, -1.399, 20.76], [-14.617, -0.464, 22.454], [-14.617, 1.402, 23.982], [-14.614, 1.402, 20.754], [-4.918, -11.671, 22.455], [-4.917, -9.802, 23.984], [-4.916, -9.807, 20.76], [-6.534, -8.869, 22.453], [-6.536, -7.002, 23.982], [-6.525, -7.002, 20.758], [-8.15, -6.068, 22.449], [-8.152, -4.203, 23.98], [-8.143, -4.202, 20.754], [-9.767, -3.27, 22.447], [-9.767, -1.405, 23.98], [-9.764, -1.406, 20.752], [-11.383, -0.47, 22.452], [-11.385, 1.397, 23.982], [-11.38, 1.395, 20.759], [-8.152, -0.469, 22.452], [-8.149, 1.397, 23.983], [-8.151, 1.396, 20.76], [-7.264, -2.334, 17.21], [0.015, -13.975, 17.201], [-4.839, -4.671, 17.17], [-2.416, -2.338, 17.213], [0.012, -0.012, 17.208], [-4.84, -9.317, 17.173], [-2.4, -6.996, 17.195], [0.008, -4.67, 17.221], [-2.419, -11.652, 17.21], [0.009, -9.322, 17.217], [2.412, -6.995, 17.188], [2.438, -11.656, 17.211], [-7.277, -4.658, 15.458], [-4.826, -2.314, 15.475], [-4.824, -6.998, 15.442], [-2.377, -4.663, 15.457], [0.018, -2.351, 15.475], [-4.829, -11.68, 15.478], [-2.379, -9.332, 15.457], [0.013, -6.997, 15.448], [-7.252, 0.005, 15.484], [0.02, -11.641, 15.471], [2.425, -9.337, 15.458], [-2.397, -0.001, 15.484], [-7.263, -2.32, 13.71], [0.015, -13.986, 13.714], [-4.835, -4.649, 13.708], [-2.408, -2.323, 13.706], [0.014, -0.004, 13.709], [-4.835, -9.341, 13.706], [-2.408, -6.995, 13.69], [0.014, -4.66, 13.681], [-2.411, -11.667, 13.708], [0.015, -9.329, 13.682], [2.435, -6.995, 13.698], [2.439, -11.67, 13.708], [-2.425, -13.999, 10.495], [0.0, -11.666, 10.495], [-4.85, -2.333, 10.495], [2.425, -13.999, 10.495], [-4.85, -11.666, 10.495], [-4.85, -7.0, 10.495], [-2.425, -4.666, 10.495], [0.0, -2.333, 10.495], [-2.425, -9.333, 10.495], [0.0, -7.0, 10.495], [-7.274, -4.666, 10.495], [2.425, -9.333, 10.495], [-7.274, -2.333, 8.733], [0.0, -13.999, 8.733], [-4.85, -4.666, 8.733], [-2.425, -2.333, 8.733], [0.0, 0.0, 8.733], [-4.85, -9.333, 8.733], [-2.425, -7.0, 8.733], [0.0, -4.666, 8.733], [-2.425, -11.666, 8.733], [0.0, -9.333, 8.733], [2.425, -7.0, 8.733], [2.425, -11.666, 8.733], [-2.425, -13.999, 7.0], [0.0, -11.666, 7.0], [-4.85, -2.333, 7.0], [2.425, -13.999, 7.0], [-4.85, -11.666, 7.0], [-4.85, -7.0, 7.0], [-2.425, -4.666, 7.0], [0.0, -2.333, 7.0], [-2.425, -9.333, 7.0], [0.0, -7.0, 7.0], [-7.274, -4.666, 7.0], [2.425, -9.333, 7.0]]}, "structure_after_dft": {"cell_A": [[-9.699, 0.0, 0.0], [4.849, -13.999, 0.0], [0.0, 0.0, 30.985]], "symbols": ["W", "S", "Se", "W", "S", "Se", "W", "S", "Se", "W", "S", "Se", "W", "S", "Se", "W", "S", "Se", "W", "S", "Se", "W", "S", "Se", "W", "S", "Se", "W", "S", "Se", "W", "S", "Se", "W", "S", "Se", "W", "S", "Se", "W", "S", "Se", "W", "S", "Se", "Bi", "Bi", "Bi", "Bi", "Bi", "Bi", "Bi", "Bi", "Bi", "Bi", "Bi", "Bi", "Pd", "Pd", "Pd", "Pd", "Pd", "Pd", "Pd", "Pd", "Pd", "Pd", "Pd", "Pd", "Bi", "Bi", "Bi", "Bi", "Bi", "Bi", "Bi", "Bi", "Bi", "Bi", "Bi", "Bi", "Bi", "Bi", "Bi", "Bi", "Bi", "Bi", "Bi", "Bi", "Bi", "Bi", "Bi", "Bi", "Pd", "Pd", "Pd", "Pd", "Pd", "Pd", "Pd", "Pd", "Pd", "Pd", "Pd", "Pd", "Bi", "Bi", "Bi", "Bi", "Bi", "Bi", "Bi", "Bi", "Bi", "Bi", "Bi", "Bi"], "positions_A": [[-11.382, -11.663, 22.409], [-11.378, -9.798, 23.938], [-11.386, -9.797, 20.705], [-12.997, -8.865, 22.415], [-12.994, -6.998, 23.944], [-13.006, -6.998, 20.716], [-14.614, -6.063, 22.421], [-14.614, -4.194, 23.948], [-14.614, -4.195, 20.722], [-16.232, -3.263, 22.416], [-16.23, -1.396, 23.944], [-16.228, -1.395, 20.714], [-8.147, -11.664, 22.409], [-8.152, -9.798, 23.939], [-8.142, -9.797, 20.706], [-9.764, -8.865, 22.403], [-9.765, -7.001, 23.935], [-9.764, -6.998, 20.7], [-11.381, -6.066, 22.407], [-11.379, -4.202, 23.939], [-11.386, -4.2, 20.705], [-12.996, -3.263, 22.415], [-12.997, -1.396, 23.943], [-12.999, -1.396, 20.713], [-14.614, -0.461, 22.413], [-14.614, 1.406, 23.94], [-14.614, 1.406, 20.708], [-4.915, -11.669, 22.417], [-4.914, -9.8, 23.946], [-4.916, -9.803, 20.722], [-6.532, -8.866, 22.416], [-6.535, -6.998, 23.945], [-6.524, -6.998, 20.718], [-8.148, -6.066, 22.408], [-8.15, -4.201, 23.94], [-8.142, -4.2, 20.707], [-9.764, -3.27, 22.407], [-9.764, -1.404, 23.94], [-9.764, -1.405, 20.708], [-11.38, -0.468, 22.412], [-11.383, 1.398, 23.943], [-11.377, 1.397, 20.713], [-8.149, -0.468, 22.412], [-8.145, 1.399, 23.942], [-8.151, 1.398, 20.713], [-7.274, -2.342, 17.098], [0.012, -13.975, 17.105], [-4.836, -4.658, 17.073], [-2.416, -2.35, 17.101], [0.013, -0.016, 17.103], [-4.835, -9.323, 17.07], [-2.409, -7.004, 17.086], [0.009, -4.685, 17.106], [-2.415, -11.657, 17.096], [0.01, -9.318, 17.103], [2.416, -7.003, 17.079], [2.423, -11.663, 17.093], [-7.277, -4.669, 15.333], [-4.852, -2.299, 15.351], [-4.852, -6.986, 15.326], [-2.386, -4.676, 15.333], [-0.004, -2.342, 15.349], [-4.852, -11.675, 15.351], [-2.381, -9.34, 15.33], [-0.008, -6.997, 15.321], [-7.251, -0.003, 15.356], [-0.008, -11.646, 15.343], [2.419, -9.344, 15.331], [-2.412, -0.014, 15.357], [-7.27, -2.329, 13.598], [0.01, -13.985, 13.593], [-4.839, -4.648, 13.6], [-2.421, -2.334, 13.597], [0.01, -0.008, 13.602], [-4.839, -9.336, 13.602], [-2.424, -7.002, 13.58], [0.009, -4.664, 13.574], [-2.423, -11.672, 13.593], [0.01, -9.33, 13.568], [2.431, -7.001, 13.585], [2.429, -11.676, 13.598], [-2.425, -13.999, 10.668], [0.0, -11.666, 10.668], [-4.85, -2.333, 10.668], [2.425, -13.999, 10.668], [-4.85, -11.666, 10.668], [-4.85, -7.0, 10.668], [-2.425, -4.666, 10.668], [0.0, -2.333, 10.668], [-2.425, -9.333, 10.668], [0.0, -7.0, 10.668], [-7.274, -4.666, 10.668], [2.425, -9.333, 10.668], [-7.274, -2.333, 8.917], [0.0, -13.999, 8.917], [-4.85, -4.666, 8.917], [-2.425, -2.333, 8.917], [0.0, 0.0, 8.917], [-4.85, -9.333, 8.917], [-2.425, -7.0, 8.917], [0.0, -4.666, 8.917], [-2.425, -11.666, 8.917], [0.0, -9.333, 8.917], [2.425, -7.0, 8.917], [2.425, -11.666, 8.917], [-2.425, -13.999, 7.172], [0.0, -11.666, 7.172], [-4.85, -2.333, 7.172], [2.425, -13.999, 7.172], [-4.85, -11.666, 7.172], [-4.85, -7.0, 7.172], [-2.425, -4.666, 7.172], [0.0, -2.333, 7.172], [-2.425, -9.333, 7.172], [0.0, -7.0, 7.172], [-7.274, -4.666, 7.172], [2.425, -9.333, 7.172]]}}], "notes_on_the_results": {"notes": ["the sheet is polar, so its ionisation energy and affinity are those of the side that faces the contact; on the free sheet's far side the vacuum level differs from that side's by +0.71 eV, in r²SCAN"]}, "run_times": ["starting structure from the learned potential PET-MAD (117 atoms): 41 s on 16 vCPUs (AMD EPYC).", "r²SCAN+rVV10 relaxation in our DFT code (117 atoms): 793 s on 60 vCPUs (AMD EPYC).", "r²SCAN+rVV10 single point in our DFT code (117 atoms): 256 s on 60 vCPUs (AMD EPYC).", "r²SCAN+rVV10 single points on the whole and its two parts in our DFT code (117 atoms): 274 s on 60 vCPUs (AMD EPYC)."]}